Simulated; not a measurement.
{"formula": "Sc3CoAl3Ge2", "space_group": "P-62m", "property": "optical response and colour of a metal", "method": {"name": "r²SCAN", "program": "dft", "known_error": "In our tests on 21 metals, its reflectance near 633 nm missed the measured one by 4 percentage points in the median, but by 19 to 28 in copper, TiN and AuAl₂, and in an earlier test by 38 in VN."}, "notes": ["The spectrum is that of independent particles, without local fields or spin–orbit coupling. The free electrons' damping isn't calculated, but taken as 0.1 eV. The transitions between bands are smeared by 0.1 eV, and their lifetimes, which would smooth peaks and dips, are left out.", "A reflectance is a flat surface's at normal incidence, and the colour is that of its mirror reflection in daylight. They and ε are means over polarisations. The film is free-standing and has that mean ε, and the sunlight is AM1.5G. The sphere is far smaller than the wavelength, and a value for a range is a mean over photon energy. The dip is the lowest clear local minimum from 390 to 750 nm, and its place is only rough.", "The lowest plasmon is taken as the first energy at which ε₁ rises through zero with an ε₂ under 2, or under 5 if that zero is sharp. The strongest peak of energy loss can lie far higher. Over 8 eV ε₁ often grazes zero, so the plasmon can be many eV wide, and another zero could have counted. Its energy hasn't been tested against measurement."], "structure": {"cell": {"a": 6.627, "c": 3.97}, "sites": [["Sc", "3f", 0.4016, 0, 0], ["Co", "1a", 0, 0, 0], ["Al", "3g", 0.7681, 0, 0.5], ["Ge", "2d", "1/3", "2/3", 0.5]], "relaxed_in": "r²SCAN", "starting_structure": "a calculated one from the Open Quantum Materials Database"}, "values": {"unscreened_plasma_energy_of_free_electrons_eV": 2.85, "least_unscreened_plasma_energy_over_polarisations_eV": 2.73, "polarisation_of_plasmon_and_onset": "along c", "lowest_plasmon_eV": 16.27, "interband_onset_eV": null, "reflectance_percent": {"450 nm": 52, "550 nm": 47, "633 nm": 50, "650 nm": 51}, "permittivity_at_633_nm": {"ε1": 11, "ε2": 20}, "dip_in_reflectance": {"wavelength_nm": 550, "reflectance_percent": 47}, "interband_ε2": {"0.5 eV": 8.9, "0.75 eV": 6.4, "1 eV": 14, "1.25 eV": 23, "1.5 eV": 23, "2 eV": 20, "3 eV": 19, "5 eV": 10}, "colour_CIELAB": {"L*": 75, "a*": 1, "b*": -3, "C*": 3}, "sunlight_absorbed_by_an_opaque_piece_percent": 50, "daylight_through_a_10_nm_film_percent": 21, "width_of_hyperbolic_range_eV": 0.0, "absorption_of_a_small_sphere_in_water_um2_per_um3": {"400 to 700 nm": 10, "700 to 1350 nm": 3.4}, "mean_interband_ε2_from_800_to_2500_nm": 15}, "ground_state": {"method": "r²SCAN", "program": "dft", "energy_above_hull_meV_per_atom": 0, "magnetic_order": "none"}, "notes_on_the_results": {"notes": ["The free electrons' plasma energy is 2.85 eV (2.7 across c and 3.1 along c). The plasmon is given for light polarised along c, where the crystal conducts best. That polarisation's ε₁ first rises through zero at 0.62 eV, but with an ε₂ of 6.7 that is too damped to count as a plasmon. The lowest zero that is sharp, or has little loss, is the plasmon at 16.27 eV.", "Up to 8 eV, the mean ε₂ of the transitions between bands has a local peak of 24 at 1.6 eV. For light polarised along c, the ε₂ of the transitions between bands is already over 1 at 0.3 eV, the lowest energy that is looked at, so no onset is given. A clear window, in which it stays under 1 just above the plasmon, is looked for only where the plasmon lies under 5 eV.", "Between 0.5 and 5 eV, a small sphere of it in water absorbs with its most prominent peak at 0.60 eV, where its cross-section for each volume is 6.5 μm² per μm³ and ε is −2.3 + 7.1i for the polarisation that absorbs most. By 5 eV that cross-section has risen further, to 50. The sphere's plasmon needs ε₁ near −3.5 and a small ε₂.", "From 3.84 eV to 4.15 eV, ε₁ is negative for one polarisation and positive for another, and that is the widest of several such stretches. But to count as hyperbolic it has to be larger in size than ε₂ in both, and no such range is 0.05 eV wide. Within that stretch it comes nearest at 4.08 eV, where ε is −2.7 + 16i across c and 0.67 + 14i along c."]}, "run_times": {"this_property": ["r²SCAN single point with independent-particle optics (9 atoms, 539 k-points, 112 bands, k·p interpolation between the k-points): 73 s on 4 vCPUs (AMD EPYC)."]}}